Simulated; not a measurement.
{"formula": "CaTcIrSi2", "space_group": "I-4m2", "property": "plasma frequency and Fermi velocity", "method": {"name": "r²SCAN", "program": "The DFT code and BoltzTraP2 26.3.1", "known_error": "In our tests on 28 metals, its plasma frequencies missed the measured ones by 13% in the median and were mostly too high, most of all in the magnets Fe and FeSn, at 1.7 and 2.6 times the measured."}, "notes": ["BoltzTraP2 interpolated the bands from 264 irreducible k-points. The sums over the Fermi surface are at 300 K, without spin–orbit coupling. The plasma frequency is Drude's, unscreened. All electrons are taken to have one mean free path λ, which isn't calculated. Correlations that make electrons heavier are left out."], "structure": {"cell": {"a": 4.204, "c": 9.694}, "sites": [["Ca", "2a", 0, 0, 0], ["Tc", "2c", 0, 0.5, 0.25], ["Ir", "2d", 0, 0.5, 0.75], ["Si", "4e", 0, 0, 0.3669]], "relaxed_in": "r²SCAN", "starting_structure": "a calculated one from the Alexandria database"}, "values": {"plasma_frequency_eV": 2.58, "rms_fermi_velocity_1e5_m_per_s": 3.86, "resistivity_times_mean_free_path_1e-16_ohm_m2": 30.3, "lowest_plasma_frequency_eV": 1.29, "highest_plasma_frequency_eV": 3.03, "resistivity_times_mean_free_path_along_best_axis_1e-16_ohm_m2": 22.5, "resistivity_times_mean_free_path_along_worst_axis_1e-16_ohm_m2": 97.1}, "ground_state": {"method": "r²SCAN", "program": "dft", "energy_above_hull_meV_per_atom": 0, "magnetic_order": "none"}, "notes_on_the_results": {"notes": ["The plasma frequency is 3.03 eV in the ab plane and 1.29 along c, with a root mean square of 2.58. On their own k-mesh, these sums have 0.29 states per eV and atom at the Fermi level.", "The resistivity times λ is 22.5 × 10⁻¹⁶ Ω m² in the ab plane and 97.1 along c, with a harmonic mean of 30.3."]}, "run_times": {"this_property": ["r²SCAN single point with band energies, 3 runs (5 atoms, 512 k-points): from 21 s (bands at 89 k-points) to 35 s (bands at 264 k-points) on 4 vCPUs (Intel Xeon), summing to 86 s.", "BoltzTraP2, band interpolation and Boltzmann transport, 2 runs (5 atoms, 5 bands): 4 s (89 irreducible k-points) and 4 s (264 irreducible k-points) on 4 vCPUs (AMD EPYC).", "Together these used 6.3 vCPU-minutes."]}}